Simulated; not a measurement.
{"film": "NbSi2", "face": "NbSi₂(10-12)", "precursor": "Nb(CH3O)5", "co_reactants": ["Si2Cl6", "H2"], "about": "A calculated cycle of thermal atomic layer deposition (ALD), in growth on one face of the film itself, so it says nothing of nucleation on another material. Its values are calculated, and use a measurement only where they say so. The precursor and the process may never have been tried, and volatility wasn't calculated. * marks an adsorbed species, (g) a gas and (s) a solid. Formulas show which atoms are joined, and no multiple bonds.", "caveat": "In rev-vdW-DF2's tests of this slab with Cl, CO and an adatom, a finer k-mesh than the energies' moved an energy of adsorption by up to 0.006 eV (0.5%), a wider cell (where the site was the same) by 0.01 eV (1.0%), and more held layers by 0.03 eV (2.5%), where the percentages are of those energies' mean size.", "series": ["Thermal ALD on NbSi₂(10-12) with Si2Cl6 and then H2, in which the metal's precursor changes", "Thermal ALD on NbSi₂(10-12) from Nb(CH3O)5, in which the co-reactant changes", "Thermal ALD from Nb(CH3O)5 and Si2Cl6 and then H2, in which the film or its face changes"], "conditions": "Nb(CH3O)5 at 10 Pa for 2 s, then Si2Cl6 at 100 Pa for 10 s, then H2 at 100 Pa for 10 s, each followed by 5 s in vacuum. Single Nb(CH3O)5 units are in equilibrium with larger molecules, which are taken to land as such units with no barrier.", "method": {"slab": "The slab was cut from the crystal at rev-vdW-DF2's lattice (a = 4.810, c = 6.607 Å), and is 7.6 Å thick, with its lowest 52% of atoms held and Si outermost. In rev-vdW-DF2 it had the lowest surface energy, by only 1 to 3%, of 24 endings of 6 low-index faces that aren't polar, each in its smallest cell, at chemical potentials midway between those of the film's equilibria with its two neighbouring solids.", "dft": "Plane-wave PAW DFT in our DFT code. Each adsorbed fragment and each step was calculated alone on a slab about 11 to 14 Å wide. Learned potentials proposed poses and paths, and rev-vdW-DF2 gave the structures and the adsorbates' harmonic vibrations. r²SCAN+rVV10, optB88-vdW and RPBE are single points on those. optB88-vdW is close kin to rev-vdW-DF2, so their agreement shows little. RPBE has no dispersion, and can leave a molecule unbound on those structures, which acts as a false barrier to its landing, so its kinetics means little for bulky precursors.", "network": "The steps were listed by rule: the loss of each ligand, the scissions of small fragments, chosen transfers of H and of ligands, and the ways to volatile products. A step outside that list may be faster. A metal complex or silane that any of our cycles doses is taken only in the pose in which it lands, even where a step makes it on the face. Some have a form that is lower by 0.2 to about 2 eV, so such a step can be far too slow. No step here joins C* to C2*, which can matter. ", "rates": "Harmonic transition-state theory, on the adsorbates' own modes less a saddle's lowest, with those under 50 cm⁻¹ raised to that, and ideal gases with their full entropy. There's no tunnelling, and equivalent paths count once. Diffusion and a molecule's landing in its adsorbed state are assumed to have no barrier. An atom joins or leaves a solid, with no barrier, as a bare adatom. On a flat face a lone one usually lies well above the solid, so the last ligand may leave more easily at a real step or island. A metal atom can also do so with one of the face's O, as at a kink, and in a further run with one halogen. Either can give etching, which may or may not be real. Where DFT's layers of a compound film's own elements, or of Al or Zn, gather into islands, atoms also pass straight between those and the solids, which can speed etching as well as growth, though a step's values are a lone adatom's. Other atoms first have to leave theirs.", "simulation": "Our own mean-field rate equations, with 15 sites a nm² and nothing fitted to measurements, ran from the clean face for up to 100 cycles. Residues can go on building up for thousands, so even a growth that isn't marked as still changing may later fall, or stop. By-products never return, one with a metal, Si or B but no C or H leaves no faster than its vapour pressure in that functional allows (where it isn't also a reactant, and the calculated solids and 100 Pa of O2 can make it up; RPBE's is often many powers of ten above the others', and can give false etching), and the face keeps its structure. In a cycle, residues stay on top and block the face, and a solid that their chemical potentials favour is only noted. The precursor was also run by itself, on the steps that all its cycles on this face share, and once more with its metal's carbides, nitrides, oxides and phosphides free to grow and one atomic layer of the film within reach. Any carbon of its own can also become graphite, with no barrier, in a third such run, and in no other. In those three its own O, and its N except on a nitride, are crowded as its other fragments are. No other solid has a surface of its own, so the model can miss the growth of an oxide that ends a real window. The cycles ended sooner only where they repeated exactly, or were very slow to integrate. Any others are marked as still changing if their deposit varied by over 5% plus 0.005 atoms a nm² in the last 30, unless they swing. A swing's mean can depend on the time steps. The metal and each calculated compound of the film's two elements can grow, with no barrier to nucleation or to mixing, though a bare metal atom reaches a compound only through its pure solid, and one atomic layer of the earlier film can react in each cycle, or in the whole of a reactant's run by itself. Many windows rest on that depth. Si or B that nothing takes up stays adsorbed, so its dose limits itself by assumption. Bare foreign adatoms that are under 1e-20 a site name no solid, unless the face also holds islands of them, or bare carbon chains.", "crowding": "A fragment's binding weakens as in DFT's layers of it, or of one with the same two or more atoms other than H, and steeply beyond the densest, which a small cell can make too sharp for a large ligand. Any other, and NH3, is raised by the layer's spreading pressure times its van der Waals footprint, and if it's volatile by at most its binding. Any attraction in DFT's layers is left out, unless single atoms gather into islands. A gas with a calculated vapour pressure counts as volatile above 1e-4 Pa, a sharp switch that can itself start or stop the growth. Only this cycle's own layers lend their curves, so another cycle on this face may crowd the same fragment differently. A molecule that may lie on top of the layer takes almost no room, so one that evaporates slowly can pile up past a layer. A metal complex's saddle is raised as its reactants are, and any other by the mean of its two sides. There are no hydrogen bonds between unlike species, so NH3 and H2O are hindered too much. In 5678 of our rev-vdW-DF2 calculations of a fragment or a saddle in a layer of another, made after this rule was chosen, the mean rise was 0.52 eV, and 0.80 eV by this rule, whose mean error was 0.50 eV (77% of the rises' mean size). 40% of those layers were of O, CO, Cl or F, and 75% on pure metals. A full layer can jam, since a step's products need their whole size in it, which can give a false lack of growth. Growth can be very sensitive to those sizes: making one residue 7% smaller cut one cycle's a hundredfold, and giving fragments that differ only in H their own sizes, in place of one, moved some onsets by over 200 K, in several functionals alike. The model also assumes that H crowds only H, that bare metal atoms crowd only each other, that a co-reactant's own O, N, halogen, Si, B, Al or Zn species crowd only each other (but for O beside a halide or oxide precursor), and that all the rest crowd each other. In DFT's layers those groups do crowd each other. The assumption stands in for a real layer's defects and for reactions on top of it, so the groups' amounts can add up to more than a real face holds. One further run has a single group."}, "checks_against_measurements": ["This model missed our pass mark against published processes (70% of each outcome right, and temperatures within 50 K, better than guessing their median and 75% in order). So did an earlier version, whose cases guided its changes. It ran at its own doses, on flat faces, and is fitted to no case, but wasn't built blind to any. Growth counted, self-limited or not, at any temperature that the paper tried, unless one foreign solid stayed favoured. The figures are rev-vdW-DF2's. Its new cases are too few for a pass. Of 6 processes that grew the metal, it grew it in 3, but all of those are just old cases with one more dose. In 6 that grew an oxide or a nitride, it grew no metal, but nothing else either. For 7 precursors, its temperatures of decomposition were a mean 219 K from the published ones (42% of the absolute temperature; +162 K with its sign), or 120 K (23%; +40 K) if their carbon can become graphite, against 85 K for guessing their median. Many of the published ones are only upper bounds, and one is disputed. On the old cases, which are no test of the changes, it grew the metal in 19 of the 24 that did (RPBE in 4, and rev-vdW-DF2 in 2 if every adsorbate crowds every other), and wrongly in 3 of the 11 that didn't. It was off by 78 K (16%; +58 K) in 18 lowest reported temperatures of growth, against 47 K for guessing, and by 267 K (50%; +255 K) in 8 of decomposition, or 126 K (24%; +37 K) with graphite, against 86 K. Temperatures outside 50 to 650 °C count as those ends, and without graphite 9 of the 15 precursors didn't decompose below 650 °C. Most of the processes that grew the metal burn the ligands of Ru, Rh or Ir, and none confirms the model's growth from a chloride, or of a silicide or an aluminide.", "Against the tabulated enthalpies of 26 whole reactions of 12 precursors (halides, carbonyls and RuO₄), for each molecule of precursor, the mean absolute error was 1.57 eV (47% of the mean size) in rev-vdW-DF2, 1.59 (47%) in r²SCAN+rVV10, 1.94 (57%) in optB88-vdW and 1.76 (52%) in RPBE. Every one was too far uphill in every method, so the methods' spread doesn't show this error. VASP repeated three of them in all but RPBE, and was a further 0.05 to 0.36 eV uphill (2% to 13% of the error). In rev-vdW-DF2, 93 differences between them of over 0.3 eV (5.1 on average) were 15% off, and 95% had the right sign. So rev-vdW-DF2 missed our pass mark (0.5 eV and 15%). For 3 that burn two precursors' ligands, the mean absolute error was 5.53 eV (8.9% of the mean size) in rev-vdW-DF2, 4.46 (7.1%) in r²SCAN+rVV10, 5.67 (9.1%) in optB88-vdW and 4.88 (7.8%) in RPBE. So rev-vdW-DF2 missed our pass mark (the same).", "Against 15 barriers of small molecules on Ru, Rh, Ir and NiAl, derived from measurements (three are those of functionals that match molecular beams, one of them RPBE), the mean absolute error was 0.41 eV (46% of the mean size) in rev-vdW-DF2, 0.50 (55%) in r²SCAN+rVV10, 0.35 (39%) in optB88-vdW and 0.16 (18%) in RPBE. On average rev-vdW-DF2 put the 7 from the gas 0.56 eV (77%) too low, the 5 splittings on the surface 0.29 eV (31%) too low and the 3 recombinations 0.28 eV (22%) too high. In rev-vdW-DF2, 29 differences between them of over 0.2 eV (0.87 on average) were 58% off, and 86% had the right sign. So rev-vdW-DF2 missed our pass mark (0.2 eV and 25%, with differences under 50% off and 85% right in sign). RPBE met it. Trends between faces are barely tested. No measured case had a halogen, a precursor or a large ligand, or was on Mo or a silicide.", "Against 9 binding energies of H, O and small molecules on Ru, Rh and Ir, derived from measurements, the mean absolute error was 0.33 eV (29% of the mean size) in rev-vdW-DF2, 0.49 (43%) in r²SCAN+rVV10, 0.33 (29%) in optB88-vdW and 0.29 (25%) in RPBE. In rev-vdW-DF2, all of them were too strong. RPBE's error is mostly that of NH₃ and two alkanes, which it binds too weakly or not at all. In rev-vdW-DF2, 7 differences between them of over 0.2 eV (0.61 on average) were 25% off, and 100% had the right sign. So rev-vdW-DF2 missed our pass mark (0.2 eV and 25%, with differences under 50% off and 85% right in sign). Trends between faces are barely tested. No measured case had a halogen, a precursor or a large ligand, or was on Mo or a compound."], "this_network": {"fragments": 70, "steps": {"with a saddle": 101, "with no saddle on their lowest proposed path": 2, "with an estimated top": 3, "dropped, since a fragment of theirs falls apart by itself": 1}, "layers": 16}, "how_steps_are_given": "Each functional's list is the reaction energy and the barrier (electronic, in eV), and log10 of the rate constant per second at 200, 300 and 400 °C. All are for the bare face, and count from reactants that lie apart, so crowding changes them. A rate is the constant times each reactant's coverage, and a landing's is for one site at its dose's pressure. The bonds and the prefactor are rev-vdW-DF2's, and the prefactor goes with the electronic barrier at 300 °C. The lists of fastest steps rank only scissions, chosen transfers and desorption, and not additions or most other reverse steps, which may be faster.", "cycle": {"simulation": "rev-vdW-DF2's at 400 °C", "outcome": "no growth of NbSi2, with solid SiO2 favoured", "route": "A closed route for one unit of film, which doesn't run at any useful rate. It's pieced together from the commonest steps in any of that simulation's cycles, with a preference for taking up a co-reactant and for ordinary by-products.", "net": {"reaction": "Nb(CH3O)5(g) + Si2Cl6(g) + 1/2 H2(g) → NbSi2(s) + 5 HCHO(g) + 6 HCl(g)", "electronic energy, and free energy at 200, 300 and 400 °C with each gas at 1 bar, in eV": {"rev-vdW-DF2": [11.87, 5.24, 4.08, 2.92], "r²SCAN+rVV10": [12.98, 6.35, 5.18, 4.02], "optB88-vdW": [12.59, 5.96, 4.79, 3.63], "RPBE": [10.49, 3.86, 2.69, 1.53]}, "agreement": "The functionals agree on the sign at 300 °C, where they differ by up to 2.49 eV, or 59% of its mean size.", "by_other_methods": {"about": "Enthalpy at 298 K, partly from measurement. The gases and the solid's free atoms are in each method, in Gaussians, with rev-vdW-DF2's vibrations. The atoms condense by their elements' measured enthalpies of sublimation (CRC Handbook, 2000), and a compound forms from its elements in rev-vdW-DF2. It has no spin–orbit coupling, whose lowering of a heavy atom would put deposition further downhill. No rate or simulation uses it. Against the tabulated enthalpies of 12 reductions of gaseous halides and oxides by H₂, the mean absolute error was 0.46 eV (20% of the mean size) in ωB97M-V, 0.55 (23%) in ωB97M(2) and 0.35 (15%) in CCSD(T). So ωB97M-V missed our pass mark (0.5 eV and 15%). On the 26 reactions by which the slabs' methods were checked, the mean absolute error was 0.72 eV (21% of the mean size) in ωB97M-V, 0.85 (25%) in ωB97M(2) and 0.32 (9.4%) in CCSD(T). On the 3 that burn ligands, the mean absolute error was 1.68 eV (2.7% of the mean size) in ωB97M-V, 1.68 (2.7%) in ωB97M(2) and 0.32 (2.1%) in CCSD(T) (on the 1 that gave a value). No scored case had Rh or Ir.", "enthalpy_at_25_°C_eV": {"CCSD(T)": 10.06, "ωB97M-V": 10.25, "ωB97M(2)": 10.35}}}, "doses": [{"dose": "Nb(CH3O)5", "sum": "3/7 NbSi2(s) + Nb(CH3O)5(g) → 2/7 Nb5Si3(s) + 5 HCHO(g) + 5/2 H2(g)", "steps": [{"step": "Nb(CH3O)5(g) → Nb(CH3O)5*", "rev-vdW-DF2": [-2.5, 0.0, 3.7, 3.7, 3.6], "r²SCAN+rVV10": [-2.87, 0.0, 3.7, 3.7, 3.6], "optB88-vdW": [-2.5, 0.0, 3.7, 3.7, 3.6], "RPBE": [-0.08, 0.0, -6.1, -6.0, -5.9]}, {"step": "Nb(CH3O)5* → Nb(CH3O)4* + CH3O*", "rev-vdW-DF2": [-0.51, 0.12, 12.1, 12.3, 12.4], "r²SCAN+rVV10": [-0.53, 0.12, 12.1, 12.3, 12.4], "optB88-vdW": [-0.5, 0.11, 12.1, 12.3, 12.5], "RPBE": [-0.76, 0.0, 13.0, 13.1, 13.1], "bonds_at_the_saddle": "Nb–O 2.84 Å", "log10_prefactor": 13.3}, {"step": "Nb(CH3O)4* → Nb(CH3O)3* + CH3O*", "note": "Its lowest proposed path had no saddle. Any further barrier is the height of a pose on that path over the lowest one.", "rev-vdW-DF2": [-0.45, 0.02, 13.0, 13.1, 13.1], "r²SCAN+rVV10": [-0.45, 0.03, 13.0, 13.1, 13.1], "optB88-vdW": [-0.41, 0.02, 13.0, 13.1, 13.1], "RPBE": [-0.51, 0.0, 13.0, 13.1, 13.1], "log10_prefactor": 13.3}, {"step": "Nb(CH3O)3* → Nb(CH3O)2* + CH3O*", "rev-vdW-DF2": [-0.41, 0.28, 10.2, 10.7, 11.0], "r²SCAN+rVV10": [-0.5, 0.02, 12.9, 12.9, 13.0], "optB88-vdW": [-0.39, 0.22, 10.8, 11.2, 11.4], "RPBE": [-0.59, 0.34, 9.4, 10.1, 10.5], "bonds_at_the_saddle": "Nb–O 2.65 Å", "log10_prefactor": 13.1}, {"step": "Nb(CH3O)2* → Nb(CH3O)* + CH3O*", "rev-vdW-DF2": [-0.32, 0.12, 11.5, 11.7, 11.9], "r²SCAN+rVV10": [-0.38, 0.13, 11.4, 11.7, 11.8], "optB88-vdW": [-0.29, 0.11, 11.6, 11.8, 12.0], "RPBE": [-0.33, 0.01, 12.7, 12.7, 12.7], "bonds_at_the_saddle": "Nb–O 2.99 Å", "log10_prefactor": 12.8}, {"step": "Nb(CH3O)* → Nb* + CH3O*", "rev-vdW-DF2": [0.53, 1.21, -1.5, 0.7, 2.3], "r²SCAN+rVV10": [0.28, 1.11, -0.4, 1.7, 3.1], "optB88-vdW": [0.52, 1.19, -1.2, 1.0, 2.5], "RPBE": [0.91, 1.45, -4.0, -1.3, 0.6], "bonds_at_the_saddle": "Nb–O 2.70 Å", "log10_prefactor": 11.4}, {"step": "CH3O* → HCHO* + H*", "times": "5", "rev-vdW-DF2": [0.26, 1.55, -2.7, -0.1, 1.7], "r²SCAN+rVV10": [0.25, 1.51, -2.2, 0.3, 2.1], "optB88-vdW": [0.23, 1.63, -3.5, -0.8, 1.2], "RPBE": [0.51, 1.65, -3.7, -0.9, 1.0], "bonds_at_the_saddle": "C–H 1.65 Å", "log10_prefactor": 13.6}, {"step": "HCHO* → HCHO(g)", "times": "5", "rev-vdW-DF2": [1.91, 1.91, -1.9, 1.5, 3.8], "r²SCAN+rVV10": [2.11, 2.11, -4.0, -0.2, 2.3], "optB88-vdW": [1.98, 1.98, -2.6, 0.9, 3.3], "RPBE": [1.1, 1.1, 6.8, 8.7, 9.9], "log10_prefactor": 18.3}, {"step": "2 H* → H2*", "times": "5/2", "note": "Its top is the highest of several saddles.", "rev-vdW-DF2": [0.68, 1.35, -0.7, 1.9, 3.7], "r²SCAN+rVV10": [0.78, 1.51, -2.5, 0.4, 2.5], "optB88-vdW": [0.68, 1.31, -0.3, 2.2, 4.0], "RPBE": [0.61, 1.27, 0.1, 2.6, 4.3], "bonds_at_the_saddle": "H–H 0.77 Å", "log10_prefactor": 13.7}, {"step": "H2* → H2(g)", "times": "5/2", "rev-vdW-DF2": [0.23, 0.23, 13.0, 13.1, 13.1], "r²SCAN+rVV10": [0.3, 0.3, 12.4, 12.8, 13.1], "optB88-vdW": [0.16, 0.16, 13.0, 13.1, 13.1], "RPBE": [0.02, 0.02, 13.0, 13.1, 13.1], "log10_prefactor": 15.1}, {"step": "Nb* → Nb(s)", "reaction_energy_eV": {"rev-vdW-DF2": -0.3, "r²SCAN+rVV10": 0.05, "optB88-vdW": -0.34, "RPBE": -0.16}}, {"step": "5/7 NbSi2(s) → 1/7 Nb5Si3(s) + Si*", "times": "3/5", "reaction_energy_eV": {"rev-vdW-DF2": 0.27, "r²SCAN+rVV10": 0.28, "optB88-vdW": 0.15, "RPBE": 0.23}}, {"step": "5/3 Nb(s) + Si* → 1/3 Nb5Si3(s)", "times": "3/5", "reaction_energy_eV": {"rev-vdW-DF2": -1.65, "r²SCAN+rVV10": -1.94, "optB88-vdW": -1.52, "RPBE": -1.67}}]}, {"dose": "Si2Cl6", "sum": "2/7 Nb5Si3(s) + Si2Cl6(g) → 10/7 NbSi2(s) + 6 Cl*", "steps": [{"step": "Si2Cl6(g) → Si2Cl6*", "rev-vdW-DF2": [-0.52, 0.0, 4.7, 4.7, 4.4], "r²SCAN+rVV10": [-0.54, 0.0, 4.7, 4.7, 4.5], "optB88-vdW": [-0.67, 0.0, 4.7, 4.7, 4.6], "RPBE": [0.43, 0.43, -4.6, -3.6, -2.8]}, {"step": "Si2Cl6* → 2 SiCl3*", "note": "Its top isn't a converged saddle, but is held where a learned potential's was.", "rev-vdW-DF2": [-1.34, 0.3, 8.9, 9.5, 9.8], "r²SCAN+rVV10": [-1.13, 0.32, 8.7, 9.3, 9.7], "optB88-vdW": [-1.14, 0.35, 8.4, 9.0, 9.5], "RPBE": [-0.58, 0.64, 5.3, 6.5, 7.3], "log10_prefactor": 12.1}, {"step": "SiCl3* → SiCl2* + Cl*", "times": "2", "rev-vdW-DF2": [-0.39, 0.12, 11.2, 11.4, 11.6], "r²SCAN+rVV10": [-0.5, 0.15, 10.9, 11.1, 11.3], "optB88-vdW": [-0.38, 0.15, 10.9, 11.1, 11.3], "RPBE": [-0.44, 0.2, 10.4, 10.8, 11.0], "bonds_at_the_saddle": "Cl–Si 2.42 Å", "log10_prefactor": 12.5}, {"step": "SiCl2* → SiCl* + Cl*", "times": "2", "rev-vdW-DF2": [-0.88, 0.21, 10.2, 10.6, 10.9], "r²SCAN+rVV10": [-0.96, 0.3, 9.2, 9.8, 10.2], "optB88-vdW": [-0.76, 0.31, 9.1, 9.7, 10.1], "RPBE": [-0.69, 0.27, 9.6, 10.1, 10.4], "bonds_at_the_saddle": "Si–Cl 2.34 Å", "log10_prefactor": 12.4}, {"step": "SiCl* → Cl* + Si*", "times": "2", "rev-vdW-DF2": [-0.1, 0.69, 5.3, 6.6, 7.5], "r²SCAN+rVV10": [-0.1, 0.89, 3.1, 4.8, 5.9], "optB88-vdW": [-0.16, 0.71, 5.1, 6.4, 7.3], "RPBE": [0.0, 0.83, 3.8, 5.3, 6.4], "bonds_at_the_saddle": "Si–Cl 2.62 Å", "log10_prefactor": 12.6}, {"step": "1/7 Nb5Si3(s) + Si* → 5/7 NbSi2(s)", "times": "2", "reaction_energy_eV": {"rev-vdW-DF2": -0.27, "r²SCAN+rVV10": -0.28, "optB88-vdW": -0.15, "RPBE": -0.23}}]}, {"dose": "H2", "sum": "3 H2(g) + 6 Cl* → 6 HCl(g)", "steps": [{"step": "H2(g) → H2*", "times": "3", "rev-vdW-DF2": [-0.23, 0.0, 5.5, 5.3, 5.2], "r²SCAN+rVV10": [-0.3, 0.0, 5.8, 5.7, 5.7], "optB88-vdW": [-0.16, 0.0, 4.9, 4.8, 4.7], "RPBE": [-0.02, 0.0, 3.3, 3.5, 3.6]}, {"step": "H2* → 2 H*", "times": "3", "note": "Its top is the highest of several saddles.", "rev-vdW-DF2": [-0.68, 0.67, 6.6, 7.8, 8.7], "r²SCAN+rVV10": [-0.78, 0.73, 6.0, 7.3, 8.3], "optB88-vdW": [-0.68, 0.63, 7.0, 8.2, 9.1], "RPBE": [-0.61, 0.65, 6.8, 8.0, 8.9], "bonds_at_the_saddle": "H–H 0.77 Å", "log10_prefactor": 13.7}, {"step": "Cl* + H* → HCl*", "times": "6", "rev-vdW-DF2": [1.67, 1.72, -4.6, -1.4, 0.9], "r²SCAN+rVV10": [1.86, 1.88, -6.3, -2.8, -0.3], "optB88-vdW": [1.62, 1.7, -4.4, -1.2, 1.0], "RPBE": [1.36, 1.48, -2.0, 0.8, 2.7], "bonds_at_the_saddle": "Cl–H 1.36 Å", "log10_prefactor": 13.7}, {"step": "HCl* → HCl(g)", "times": "6", "rev-vdW-DF2": [0.23, 0.23, 11.8, 12.1, 12.3], "r²SCAN+rVV10": [0.23, 0.23, 11.9, 12.1, 12.3], "optB88-vdW": [0.27, 0.27, 11.4, 11.8, 12.0], "RPBE": [-0.02, 0.0, 13.0, 13.1, 13.1], "log10_prefactor": 14.1}]}]}, "competing_reactions": {"fastest_steps_of_each_reactant_and_ligand": {"Nb(CH3O)5*": [{"step": "Nb(CH3O)5* → Nb(CH3O)4* + CH3O*", "values": "as above"}, {"step": "Nb(CH3O)5* + H* → Nb(CH3O)4* + CH3OH*", "rev-vdW-DF2": [0.79, 1.4, -0.5, 2.1, 3.9], "r²SCAN+rVV10": [0.89, 1.55, -2.1, 0.7, 2.7], "optB88-vdW": [0.82, 1.43, -0.8, 1.8, 3.6], "RPBE": [0.32, 1.34, 0.1, 2.6, 4.3], "bonds_at_the_saddle": "Nb–O 2.35 Å, O–H 1.26 Å", "log10_prefactor": 14.4}, {"step": "Nb(CH3O)5* → Nb(CH3O)5(g)", "rev-vdW-DF2": [2.5, 2.5, -3.1, 1.4, 4.5], "r²SCAN+rVV10": [2.87, 2.87, -7.0, -1.9, 1.7], "optB88-vdW": [2.5, 2.5, -3.0, 1.4, 4.5], "RPBE": [0.08, 0.08, 13.0, 13.1, 13.1], "log10_prefactor": 23.4}], "Si2Cl6*": [{"step": "Si2Cl6* → Si2Cl6(g)", "rev-vdW-DF2": [0.52, 0.52, 12.1, 12.9, 13.1], "r²SCAN+rVV10": [0.54, 0.54, 11.9, 12.7, 13.1], "optB88-vdW": [0.67, 0.67, 10.5, 11.6, 12.3], "RPBE": [-0.43, 0.0, 13.0, 13.1, 13.1], "log10_prefactor": 17.5}, {"step": "Si2Cl6* → SiCl2SiCl3* + Cl*", "rev-vdW-DF2": [-1.35, 0.29, 9.2, 9.7, 10.1], "r²SCAN+rVV10": [-1.31, 0.4, 7.9, 8.7, 9.2], "optB88-vdW": [-1.23, 0.33, 8.7, 9.3, 9.7], "RPBE": [-0.79, 0.71, 4.7, 6.0, 6.9], "bonds_at_the_saddle": "Si–Cl 2.21 Å", "log10_prefactor": 12.2}, {"step": "Si2Cl6* → 2 SiCl3*", "values": "as above"}], "H2*": [{"step": "H2* → H2(g)", "values": "as above"}, {"step": "H2* → 2 H*", "values": "as above"}], "CH3O*": [{"step": "CH3O* → CH3* + O*", "rev-vdW-DF2": [-1.26, 1.38, -0.2, 2.3, 4.0], "r²SCAN+rVV10": [-1.35, 1.46, -1.0, 1.6, 3.4], "optB88-vdW": [-1.32, 1.27, 1.1, 3.3, 4.8], "RPBE": [-1.09, 1.47, -1.1, 1.5, 3.3], "bonds_at_the_saddle": "C–O 2.10 Å", "log10_prefactor": 14.4}, {"step": "CH3O* → HCHO* + H*", "values": "as above"}]}, "the_precursor_alone": {"about": "One dose and purge of the precursor on the clean face at 400 °C, in rev-vdW-DF2's simulation.", "gases_given_off_less_taken_up_per_nm2": {"H2(g)": 15, "C2H2(g)": 7.5, "Nb(CH3O)5(g)": -3.2, "HCHO(g)": 0.82, "C2H4(g)": 0.029, "CH3OH(g)": 0.013, "CH4(g)": 0.0072}, "left_on_each_nm2": {"O*": 15, "Si*": 1.5, "SiOCH3*": 0.36}, "one_of_its_routes": "3/7 NbSi2(s) + Nb(CH3O)5(g) → 2/7 Nb5Si3(s) + 5/2 C2H2(g) + 5 H2(g) + 5 O*", "steps": [{"step": "Nb(CH3O)5(g) → Nb(CH3O)5*", "values": "as above"}, {"step": "Nb(CH3O)5* → Nb(CH3O)4* + CH3O*", "values": "as above"}, {"step": "Nb(CH3O)4* → Nb(CH3O)3* + CH3O*", "values": "as above"}, {"step": "Nb(CH3O)3* → Nb(CH3O)2* + CH3O*", "values": "as above"}, {"step": "Nb(CH3O)2* → Nb(CH3O)* + CH3O*", "values": "as above"}, {"step": "Nb(CH3O)* → Nb* + CH3O*", "values": "as above"}, {"step": "CH3O* → CH3* + O*", "times": "5", "values": "as above"}, {"step": "CH3* → CH2* + H*", "times": "5", "rev-vdW-DF2": [0.09, 0.91, 4.4, 5.9, 6.9], "r²SCAN+rVV10": [0.06, 0.94, 4.1, 5.6, 6.7], "optB88-vdW": [0.11, 0.94, 4.1, 5.6, 6.7], "RPBE": [0.25, 0.93, 4.2, 5.7, 6.7], "bonds_at_the_saddle": "C–H 1.76 Å", "log10_prefactor": 13.9}, {"step": "CH2* → CH* + H*", "times": "5", "rev-vdW-DF2": [-0.16, 0.54, 8.4, 9.2, 9.8], "r²SCAN+rVV10": [-0.18, 0.64, 7.4, 8.4, 9.1], "optB88-vdW": [-0.17, 0.58, 8.0, 8.9, 9.5], "RPBE": [-0.1, 0.6, 7.8, 8.7, 9.4], "bonds_at_the_saddle": "C–H 1.62 Å", "log10_prefactor": 14.0}, {"step": "2 CH* → C2H2*", "times": "5/2", "rev-vdW-DF2": [0.37, 1.13, 1.4, 3.5, 5.0], "r²SCAN+rVV10": [0.37, 1.32, -0.6, 1.9, 3.6], "optB88-vdW": [0.4, 1.22, 0.5, 2.7, 4.3], "RPBE": [0.22, 1.16, 1.1, 3.3, 4.8], "bonds_at_the_saddle": "C–C 1.82 Å", "log10_prefactor": 13.4}, {"step": "C2H2* → C2H2(g)", "times": "5/2", "rev-vdW-DF2": [2.67, 2.67, -10.6, -5.8, -2.4], "r²SCAN+rVV10": [2.96, 2.96, -13.6, -8.3, -4.5], "optB88-vdW": [2.61, 2.61, -9.9, -5.2, -1.9], "RPBE": [2.07, 2.07, -4.2, -0.5, 2.1], "log10_prefactor": 17.8}, {"step": "2 H* → H2*", "times": "5", "values": "as above"}, {"step": "H2* → H2(g)", "times": "5", "values": "as above"}, {"step": "Nb* → Nb(s)", "values": "as above"}, {"step": "5/7 NbSi2(s) → 1/7 Nb5Si3(s) + Si*", "times": "2", "values": "as above"}, {"step": "1/2 Nb(s) + Si* → 1/2 NbSi2(s)", "times": "2", "reaction_energy_eV": {"rev-vdW-DF2": -0.68, "r²SCAN+rVV10": -0.78, "optB88-vdW": -0.56, "RPBE": -0.66}}]}, "by_thermodynamics": {"about": "Each reactant's most favourable overall reaction by itself or with the film, whatever its rate, among the calculated solids and this network's gases, by rev-vdW-DF2's free energy at 300 °C.", "Nb(CH3O)5": {"reaction": "13/6 NbSi2(s) + Nb(CH3O)5(g) → 5/2 SiO2(s) + 19/6 NbC(s) + 11/6 SiC(s) + 15/2 H2(g)", "electronic energy, and free energy at 200, 300 and 400 °C with each gas at 1 bar, in eV": {"rev-vdW-DF2": [-8.63, -12.94, -13.51, -14.09], "r²SCAN+rVV10": [-9.37, -13.68, -14.24, -14.82], "optB88-vdW": [-9.57, -13.88, -14.44, -15.02], "RPBE": [-5.64, -9.95, -10.52, -11.1]}, "agreement": "The functionals agree on the sign at 300 °C, where they differ by up to 3.92 eV, or 30% of its mean size."}, "Si2Cl6": {"reaction": "Si2Cl6(g) → 1/2 Si(s) + 3/2 SiCl4(g)", "electronic energy, and free energy at 200, 300 and 400 °C with each gas at 1 bar, in eV": {"rev-vdW-DF2": [-0.11, -0.37, -0.41, -0.46], "r²SCAN+rVV10": [-0.16, -0.42, -0.46, -0.51], "optB88-vdW": [-0.07, -0.33, -0.38, -0.42], "RPBE": [-0.11, -0.38, -0.42, -0.47]}, "agreement": "The functionals agree on the sign at 300 °C, where they differ by up to 0.08 eV, or 19% of its mean size."}, "H2": "none"}, "decomposition_in_the_gas": {"method": "Single points in Gaussian bases in our DFT code, on PBE0-D3(BJ) structures, for the single steps that a search with the learned potential OrbMol-v2 found likeliest. Saddles have transition-state theory's rates, and bonds that break without one a ceiling, from rejoining at every collision. The rates are for 10 Pa of the vapour in 100 Pa of N2, and are forward ones alone, so less is lost where the products rejoin. Surfaces, chains and routes of several steps aren't counted, and can be far faster. Against 5 measured rates of silanes' and aluminium alkyls' eliminations at high pressure, the rates were off by a mean factor of 18.1 in ωB97M-V, 19.8 in PBE0-D3(BJ) and 86.0 in r²SCAN-D4. As free-energy barriers, in ωB97M-V, 8 differences between them of over 0.2 eV (0.68 on average) were 29% off, and 100% had the right sign. So ωB97M-V missed our pass mark (tenfold, with differences under 50% off and 85% right in sign). No transition metal's rate was checked, nor the slowing at low pressure. These rates aren't in the simulation.", "Nb(CH3O)5": {"fastest_at_400_°C": "Nb(CH3O)5 → Nb(CH3O)3(HCHO) + CH3OH", "doubts": ["Some of these results are doubtful; see the notes after them."], "log10 of the calculated channels' forward rate per second at 200, 300 and 400 °C": {"ωB97M-V": [-7.9, -4.1, -1.6], "PBE0-D3(BJ)": [-6.3, -3.0, -0.7], "r²SCAN-D4": [-6.2, -2.9, -0.6], "ωB97M(2)": [-7.8, -3.9, -1.5], "CCSD(T)": [-7.5, -3.8, -1.3]}, "notes_on_the_results": {"doubts": ["The total lacks Nb(CH3O)5 → NbH(CH3O)4 + HCHO, which has no rate but may be faster.", "The splitting of Nb2(CH3O)10 isn't counted as decomposition. In ωB97M-V, 0.433% of the formula units in 10 Pa are single Nb(CH3O)5 at 100 °C, and 100% at 400 °C. The total lacks their reactions with each other, and the oligomers' own channels."]}}, "Si2Cl6": {"fastest_at_400_°C": "Si2Cl6 → SiCl4 + SiCl2", "log10 of the calculated channels' forward rate per second at 200, 300 and 400 °C": {"ωB97M-V": [-7.2, -3.5, -1.0], "PBE0-D3(BJ)": [-7.7, -3.9, -1.3], "r²SCAN-D4": [-7.7, -4.0, -1.3], "ωB97M(2)": [-8.3, -4.4, -1.7], "CCSD(T)": [-8.8, -4.8, -2.1]}}, "H2": {"fastest_at_400_°C": "H2 → 2 H", "log10 of a ceiling on the calculated channels' forward rate per second at 200, 300 and 400 °C": {"ωB97M-V": [-39.8, -31.6, -25.8], "PBE0-D3(BJ)": [-38.0, -30.1, -24.5], "r²SCAN-D4": [-39.4, -31.3, -25.6], "ωB97M(2)": [-39.8, -31.6, -25.8], "CCSD(T)": [-40.2, -31.9, -26.1]}}}}, "simulated_growth": {"about": "Simulated every 25 °C. Growth is the metal's atoms a nm² in the last cycle, and counts from 0.15. It's unlimited, as in chemical vapour deposition, if it's over 30 or if a dose of the precursor by itself still deposits over a quarter as much after 200 to 1,900 s of it, on the shared steps, which lack any traps or routes that this cycle's add. That deposit may then still be changing, by tenfold or more. What one reactant deposits otherwise is named at about that share, and etching is a net loss of the metal. Such rates assume an endless supply of gas. Self-limited growth needn't be saturated, since the cycle may clear the residues that stop a reactant by itself. A window is where growth is self-limited, the metal's share of the deposit is within 9 at.% of the film's, the precursor doesn't go on depositing with its residues, and no foreign solid is named. One is named only if it's favoured at the end of every dose (in unlimited growth, of the precursor's), among the elements and the incomplete set of compounds, nearly all binary, that were calculated. The face also has to hold over one atom a nm² of each of its foreign elements, even if only in whole ligands, so a solid may be favoured within a window too. Of several, the one that gains most for each of its atoms is named, though another may be more stable. All four functionals put every checked deposition from a halide, a carbonyl or RuO4 too far uphill, by about half of its enthalpy's mean size, so a lack of growth, or etching, may be false even where they agree.", "doubt": "The precursor's carbon has no sink in the model's main runs, so any that stays shuts the face, and limits the growth by assumption. A lack of deposition by the precursor alone, or a window's upper end, is therefore no sign that it's stable. In the other limit, if its carbon can also become graphite with no barrier, which may be too easy, the precursor alone still stops up to 650 °C in rev-vdW-DF2. Other residues, or fragments that don't reach bare C, can still shut the face, so that is no sign of stability either. Near or below the simulated amounts of O* and Si*, DFT's layers rebuild the face or react, so their saturation is unsure, and a real face may go on reacting.", "rev-vdW-DF2": {"outcomes": {"50 to 75 °C": "no growth of NbSi2, with solid Nb6C5 favoured", "100 °C": "no growth of NbSi2, with solid NbC favoured", "125 to 250 °C": "no growth of NbSi2, with solid C favoured", "275 to 525 °C": "no growth of NbSi2, with solid SiO2 favoured", "550 to 575 °C": "no growth of NbSi2, with solid NbO2 favoured", "600 to 650 °C": "etching, with solid NbO2 favoured"}, "°C": [100, 150, 200, 250, 300, 350, 400], "Nb in a cycle": [0, 0, 0.0054, 0, 0, 0, 0], "Si in a cycle": [0, 0.011, 0, 0.023, 0, 0, 0], "Nb from the precursor alone, with no sink for its carbon": [0, 0.012, 0, 0, 0, 0, 0], "Nb from the precursor alone, if its residues can form solids, and its carbon graphite, with no barrier": [0, 0.012, 0.025, 0, 0, 0, 0], "still_changing_in_the_last_cycle": "150 to 200 and 275 °C", "C left in broken ligands by its first dose": [4.3, 5.1, 6.6, 9.7, 6.4, 3.1, 0.36], "at_400_°C_where_the_cycles_give_no_growth": {"left_on_each_nm2": {"O*": 15, "Si*": 6.6}, "most_limiting_step": "None was found within a few cycles, but making 2 OH* → H2O* + O* ten times faster both ways helps later. Over the last 20 of 200 more cycles the mean growth is 7.9e-05 with that haste, and 1.3e-05 without. No other step was followed so long."}}, "r²SCAN+rVV10": {"outcomes": {"50 °C": "no growth of NbSi2, with solid SiC favoured", "75 to 125 °C": "no growth of NbSi2, with solid NbC favoured", "150 to 225 °C": "no growth of NbSi2, with solid C favoured", "250 to 650 °C": "no growth of NbSi2, with solid SiO2 favoured"}, "°C": [100, 150, 200, 250, 300, 350, 400], "Nb in a cycle": [0.0071, 0, 0.011, 0, 0, 0, 0], "Si in a cycle": [0, 0, 0, 0.0083, 0.035, 0, 0], "Nb from the precursor alone, with no sink for its carbon": [0, 0.012, 0, 0.028, 0, 0, 0], "Nb from the precursor alone, if its residues can form solids, and its carbon graphite, with no barrier": [0, 0.012, 0.0058, 0.032, 0.12, 0, 0], "still_changing_in_the_last_cycle": "225 and 325 °C", "C left in broken ligands by its first dose": [0.022, 1.0, 6.4, 8.7, 7.1, 3.6, 2.8], "at_400_°C_where_the_cycles_give_no_growth": {"left_on_each_nm2": {"O*": 16, "Si*": 5.9}}}, "optB88-vdW": {"outcomes": {"50 °C": "no growth of NbSi2, with solid C favoured", "75 °C": "no growth of NbSi2, with solid NbC favoured", "100 to 175 °C": "no growth of NbSi2, with solid C favoured", "200 to 450 °C": "no growth of NbSi2, with solid SiO2 favoured", "475 °C": "no growth of NbSi2, with solid NbO2 favoured", "500 to 575 °C": "etching, with solid NbO2 favoured", "600 to 625 °C": "etching, with solid NbO2 favoured; a dose converts or removes nearly all of the main solid within reach, so the amounts may depend on that assumed depth", "650 °C": "etching; a dose converts or removes nearly all of the main solid within reach, so the amounts may depend on that assumed depth"}, "°C": [100, 150, 200, 250, 300, 350, 400], "Nb in a cycle": [0, 0, 0, 0, 0, 0, 0], "Si in a cycle": [0.011, 0, 0, 0.022, 0, 0, 0], "Nb from the precursor alone, with no sink for its carbon": [0, 0.019, 0.021, 0, 0, 0, 0], "Nb from the precursor alone, if its residues can form solids, and its carbon graphite, with no barrier": [0, 0.021, 0.014, 0, 0, 0, 0], "still_changing_in_the_last_cycle": "100 to 125, 175 and 300 °C", "C left in broken ligands by its first dose": [4.8, 5.4, 8.6, 7.8, 4.0, 1.3, 0], "at_400_°C_where_the_cycles_give_no_growth": {"left_on_each_nm2": {"O*": 16, "Si*": 5.9}}}, "RPBE": {"outcomes": {"50 to 650 °C": "no growth of NbSi2"}, "°C": [100, 150, 200, 250, 300, 350, 400], "Nb in a cycle": [0, 0, 0, 0, 0, 0, 0], "Si in a cycle": [0, 0, 0, 0, 0, 0, 0], "Nb from the precursor alone, with no sink for its carbon": [0, 0, 0, 0, 0, 0, 0], "Nb from the precursor alone, if its residues can form solids, and its carbon graphite, with no barrier": [0, 0, 0, 0, 0, 0, 0], "C left in broken ligands by its first dose": [0, 0, 0, 0, 0, 0, 0], "at_400_°C_where_the_cycles_give_no_growth": {"left_on_each_nm2": {"Si*": 2.0}, "most_limiting_step": "Nb(CH3O)5* → Nb(CH3O)4* + CH3O*, in the dose and purge of Nb(CH3O)5. Its barrier on the bare face is 0.00 eV. Made ten times faster both ways, it raises the growth a few cycles later from 2.1e-05 to 3.8e-05, the most of 16 tried that pile up no residue. Over the last 20 of 200 more cycles the mean growth is 3.7e-05 with that haste, and 2.1e-05 without."}}, "rev-vdW-DF2, if every adsorbate crowds every other": {"50 to 175 °C": "no growth of NbSi2, with solid NbC favoured", "200 to 650 °C": "no growth of NbSi2, with solid SiO2 favoured"}, "rev-vdW-DF2, if a metal atom can join or leave the film with one halogen, as at a kink": {"50 to 75 °C": "no growth of NbSi2, with solid Nb6C5 favoured", "100 °C": "no growth of NbSi2, with solid NbC favoured", "125 to 250 °C": "no growth of NbSi2, with solid C favoured", "275 to 525 °C": "no growth of NbSi2, with solid SiO2 favoured", "550 to 575 °C": "no growth of NbSi2, with solid NbO2 favoured", "600 to 650 °C": "etching, with solid NbO2 favoured"}}, "one_simulated_cycle": {"about": "Cycle 100 of rev-vdW-DF2's simulation at 400 °C, on each nm². Only the largest amounts are given.", "doses": [{"dose": "Nb(CH3O)5", "gases_given_off_less_taken_up": {}, "left_after_its_purge": {"O*": 15, "Si*": 6.6}, "change_in_solids": {}}, {"dose": "Si2Cl6", "gases_given_off_less_taken_up": {}, "left_after_its_purge": {"O*": 15, "Si*": 6.6}, "change_in_solids": {}}, {"dose": "H2", "gases_given_off_less_taken_up": {"HCl(g)": 0.015, "H2(g)": -0.011}, "left_after_its_purge": {"O*": 15, "Si*": 6.6}, "change_in_solids": {}}]}, "simulated_window_up_to_400_°C": {"rev-vdW-DF2": "none", "r²SCAN+rVV10": "none", "optB88-vdW": "none", "RPBE": "none", "agreement": "No functional has one.", "rev-vdW-DF2, if every adsorbate crowds every other": "none", "rev-vdW-DF2, if a metal atom can join or leave the film with one halogen, as at a kink": "none"}}